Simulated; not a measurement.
{"formula": "ZrGeO4", "space_group": "I4_1/amd", "property": "large polarons", "method": {"name": "r²SCAN, by Fröhlich's model and Feynman's solution of it, from the band masses, the Born charges and the vibrations at Γ", "program": "dft", "known_error": "In our tests on six simple semiconductors and halides, the electrons' coupling lay within 20% of the value that follows from measurements in five (listed by Devreese, arXiv:cond-mat/0004497) and was half of it in CuCl (whose measured phonon we took from memory), and holes, edges of d or f bands and compounds of Pb, Bi or Po weren't tested."}, "notes": ["Masses are in electron masses, at the polar phonons' energy from each band edge, and α is the Fröhlich coupling. The model leaves out short-range forces, which can trap a carrier whatever its α.", "Here k is in the reciprocal vectors of the cell that is given.", "The remaining notes are on the crystal's structure and ground state.", "The gap in r²SCAN is typically 20 to 30% too narrow, by our tests."], "caution": "The crystal's structure or ground state is in some doubt; see the notes after the results.", "structure": {"origin_choice": 2, "cell": {"a": 6.712, "c": 6.276}, "sites": [["Zr", "4a", 0, 0.75, 0.125], ["Ge", "4b", 0, 0.25, 0.375], ["O", "16h", 0, 0.0626, 0.1828]], "relaxed_in": "r²SCAN", "starting_structure": "a calculated one from the Open Quantum Materials Database"}, "values": {"electron_frohlich_coupling": 2.01, "electron_polaron_binding_meV": 154, "electron_polaron_mass_m_e": 1.1, "hole_frohlich_coupling": 4.16, "hole_polaron_binding_meV": 329, "hole_polaron_mass_m_e": null, "mean_longitudinal_polar_phonon_meV": 75}, "ground_state": {"method": "r²SCAN", "program": "dft", "energy_above_hull_meV_per_atom": 20, "magnetic_order": "none"}, "notes_on_the_results": {"notes": ["ε∞ is 4.16 and ε₀ is 14.6, and 1/ε∞ − 1/ε₀, as a mean over directions, is 0.172. The longitudinal polar modes that screen most lie between 48 and 110 meV.", "Electrons, at Γ: the conductivity mass is 0.76, and α uses ⟨√m⟩² = 0.72. Summed over the polar modes, α is 2.01, and with a mean phonon of 75 meV the length √(ħ/2mω) is 8.4 Å. The polaron is bound by 154 meV, and its mass is 1.1.", "Holes, at Γ: the conductivity mass is 2.9, and α uses ⟨√m⟩² = 3.2. Summed over the polar modes, α is 4.16, and with a mean phonon of 75 meV the length √(ħ/2mω) is 4.0 Å. The polaron is bound by 329 meV, and its mass is 10. With the band's anisotropy, the coupling adds to the polaron's mass, to first order, as α = 5.15 would in a round band. By direction and band, the masses run from about 1.6 to 8.4 or more, so one mass stands for them only roughly. So heavy a carrier, with so short a length, may really be a small polaron, which this model doesn't describe. Another valley at the zone-boundary point k = (0.5, 0, 0.5), 0.06 eV further from the gap, is left out. By another interpolation of the bands, summed over the whole zone with any other valleys, the conductivity mass is about 2.6 instead, so the polaron's mass counts as no value.", "Each band within 0.12 eV of an edge is calculated out to 0.4 Å⁻¹ from it, and interpolated smoothly between the calculated directions. The conductivity mass is from the carriers' mean squared speed in those bands, by Boltzmann's weights. Their kT is set to two fifths of the phonons' energy, so that a parabolic band's current would be carried at that energy.", "For the coupling and the range of masses, a band is taken as a parabola in each direction, which understates α and the polaron's mass where it flattens further out. Where it doesn't reach the phonons' energy, the parabola is fitted where it comes nearest to that, and is rough. In the coupling, a split-off band counts by its Boltzmann factor at 300 K, or is left out if it's over 0.04 eV away and flat in some direction. A polaron's mass is the conductivity mass times the factor that Feynman's whole solution gives for the ellipsoid that best fits its band.", "The remaining notes are on the crystal's structure and ground state.", "The crystal lies 20 meV per atom above another structure of this formula, a measured one (COD 1542115) in space group I4_1/a."]}, "run_times": {"this_property": ["r²SCAN DFPT Γ-point phonons, permittivity and Born charges with their ground state (12 atoms, 4×4×4 k-mesh, further k-points of its own for the field's response): 14 s on 16 vCPUs (AMD EPYC).", "r²SCAN single point with band energies, 4 runs (12 atoms, 4×4×4 k-mesh): from 5 s (bands at 5 k-points) to 8 s (bands at 49 k-points) on 4 vCPUs (AMD EPYC), summing to 24 s.", "Together these used 5.3 vCPU-minutes."]}}